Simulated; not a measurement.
{"formula": "RbMgScSe3", "space_group": "P2_1/m", "property": "effective masses", "method": {"name": "r²SCAN+rVV10 without spin–orbit coupling or phonons, as the bare bands' conductivity masses, averaged over each edge's carriers at 300 K", "program": "The DFT code and BoltzTraP2 26.3.1", "known_error": "In our tests against HSE06 with spin–orbit coupling, r²SCAN's mean masses were 8% off for the electrons of 12 semiconductors and 13% off for the holes of nine, which were mostly too light."}, "notes": ["A carrier's mass is the harmonic mean over directions.", "The distance to the next band is the least at one k-point, among the states within 0.1 eV of the edge.", "The remaining notes are on the crystal's structure and ground state.", "The gap in r²SCAN+rVV10 is typically 20 to 30% too narrow, by our tests."], "structure": {"cell": {"a": 8.92, "b": 4.077, "c": 9.958, "beta": 110.03}, "sites": [["Rb", "2e", 0.2228, 0.25, 0.2454], ["Mg", "2e", 0.0877, 0.25, 0.6162], ["Sc", "2e", 0.6673, 0.25, 0.1246], ["Se", "2e", 0.1239, 0.25, 0.8752], ["Se", "2e", 0.5232, 0.25, 0.8475], ["Se", "2e", 0.7856, 0.25, 0.4515]], "relaxed_in": "r²SCAN+rVV10", "starting_structure": "a calculated one from the Alexandria database"}, "values": {"electron_mass_mₑ": 1.0, "electron_masses_by_direction_mₑ": {"along b": 0.44, "along a": 1.7, "normal to the ab plane": 14}, "electron_density_of_states_mass_mₑ": 1.6, "effective_density_of_conduction_states_at_300_K_per_cm3": 5.2e+19, "conduction_bottom_at": "Γ", "distance_to_the_next_conduction_band_eV": 0.28, "hole_mass_mₑ": 1.0, "hole_masses_by_direction_mₑ": {"at 13° from the normal to the bc plane": 0.54, "along b": 1.6, "at 13° from c": 2.1}, "hole_density_of_states_mass_mₑ": 1.1, "effective_density_of_valence_states_at_300_K_per_cm3": 3.1e+19, "valence_top_at": "Γ", "distance_to_the_next_valence_band_eV": 0.13}, "ground_state": {"method": "r²SCAN+rVV10", "program": "dft", "energy_above_hull_meV_per_atom": 47, "magnetic_order": "none"}, "run_times": {"this_property": ["r²SCAN+rVV10 single point with band energies, 6 runs (12 atoms, 32 k-points): from 9 s (bands at 223 k-points) to 42 s (bands at 320 k-points) on 16 vCPUs, summing to 2.1 min.", "BoltzTraP2, band interpolation and Boltzmann transport (12 atoms, 6 bands, 794 irreducible k-points): 26 s on 4 vCPUs (AMD EPYC).", "Together these used 35 vCPU-minutes."]}}